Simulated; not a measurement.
{"formula": "CsRb2Ca2Cl7", "space_group": "I4/mmm", "property": "effective masses", "method": {"name": "r²SCAN+rVV10 without spin–orbit coupling or phonons, as the bare bands' conductivity masses, averaged over each edge's carriers at 300 K", "program": "The DFT code and BoltzTraP2 26.3.1", "known_error": "We have no test on bands as narrow as its holes', whose masses depend strongly on the functional, and whose real carriers often hop as small polarons, while in our tests the electrons' masses of 12 semiconductors were 8% off HSE06's."}, "notes": ["A carrier's mass is the harmonic mean over directions.", "The distance to the next band is the least at one k-point, among the states within 0.1 eV of the edge.", "Coordinates of k are in the reciprocal axes of the conventional cell.", "The remaining notes are on the crystal's structure and ground state.", "The gap of a halide in r²SCAN+rVV10 is typically 25 to 35% too narrow, by our tests."], "values": {"electron_mass_mₑ": 0.49, "electron_masses_by_direction_mₑ": {"in the ab plane": 0.46, "along c": 0.55}, "electron_density_of_states_mass_mₑ": 0.48, "effective_density_of_conduction_states_at_300_K_per_cm3": 8.2e+18, "conduction_bottom_at": "Γ", "distance_to_the_next_conduction_band_eV": 0.18, "hole_mass_mₑ": 5.1, "hole_masses_by_direction_mₑ": {"in the ab plane": 5.9, "along c": 4.0}, "hole_density_of_states_mass_mₑ": 5.8, "effective_density_of_valence_states_at_300_K_per_cm3": 3.5e+20, "valence_top_at": "zone-boundary point k = (0.5, 0.5, 0)", "distance_to_the_next_valence_band_eV": 0.0}, "structure": {"cell": {"a": 5.328, "c": 26.97}, "sites": [["Cs", "2a", 0, 0, 0], ["Rb", "4e", 0, 0, 0.1823], ["Ca", "4e", 0, 0, 0.3991], ["Cl", "2b", 0, 0, 0.5], ["Cl", "4e", 0, 0, 0.3004], ["Cl", "8g", 0, 0.5, 0.0981]], "relaxed_in": "r²SCAN+rVV10", "starting_structure": "a calculated one from the Alexandria database"}, "ground_state": {"method": "r²SCAN+rVV10", "program": "dft", "energy_above_hull_meV_per_atom": 13, "magnetic_order": "none"}, "run_times": {"this_property": ["r²SCAN+rVV10 single point with band energies, 3 runs (12 atoms, 25 k-points): from 10 s (bands at 1 k-point) to 20 s (bands at 22 k-points) on 4 vCPUs (Intel Xeon), summing to 48 s.", "r²SCAN+rVV10 single point with band energies, 4 runs (12 atoms, 25 k-points): from 21 s (bands at 108 k-points) to 34 s (bands at 320 k-points) on 16 vCPUs (Intel Xeon), summing to 1.7 min.", "BoltzTraP2, band interpolation and Boltzmann transport (12 atoms, 10 bands, 219 irreducible k-points): 6 s on 4 vCPUs (AMD EPYC).", "Together these used 30 vCPU-minutes."]}}